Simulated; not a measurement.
{"formula": "AlV3O9", "space_group": "C2/c", "property": "shifts of the vibrations at Γ with pressure", "method": {"name": "harmonic modes at Γ, from force constants by perturbation theory in r²SCAN, in cells with 2% less and more volume, with the shape and atoms relaxed", "program": "The DFT code, with our own scripts for the modes and their slopes", "known_error": "In our tests on 14 insulators without moments, half of 62 measured slopes, all under 10 cm⁻¹ per GPa, were met within 0.4, and nine in ten within 1.1."}, "notes": ["A Grüneisen parameter is −d ln ν/d ln V, and a slope is that times the frequency over the bulk modulus, both at zero pressure and 0 K.", "Under 50 cm⁻¹ neither a Grüneisen parameter nor a slope counts as a value, since a small error in the forces can change them much.", "In our tests, two codes' Grüneisen parameters differed by up to 0.15 for lines above 170 cm⁻¹, and mostly by up to 0.4 for those from 90 to 150, and none under 90 was compared. For a line near 90 cm⁻¹ that pressure softens fast, they were −5.9 and −4.4.", "Polar modes are taken at their transverse frequencies.", "The cell's angles change too, so the axes' changes needn't add up to the volume's.", "The remaining notes are on the crystal's structure and ground state.", "In our tests on thirteen oxides of pentavalent V, the gap in r²SCAN was from 13% narrower than the measured one to 30% wider, and more often wider."], "structure": {"cell": {"a": 13.834, "b": 6.854, "c": 9.838, "beta": 125.85}, "sites": [["Al", "4c", 0.25, 0.25, 0], ["V", "4e", 0, 0.4858, 0.25], ["V", "8f", 0.1248, 0.1031, 0.1823], ["O", "4a", 0, 0, 0], ["O", "8f", 0.0734, 0.3337, 0.1939], ["O", "8f", 0.1033, 0.3762, 0.9076], ["O", "8f", 0.1693, 0.0355, 0.8476], ["O", "8f", 0.2333, 0.1294, 0.1586]], "relaxed_in": "r²SCAN", "starting_structure": "a calculated one from the Alexandria database"}, "values": {"highest_mode_slope_cm-1_per_GPa": 3.8, "highest_mode_gruneisen_parameter": 0.18, "least_gruneisen_parameter_of_modes_from_50_cm-1": -1.7, "modes": [{"frequency_cm-1": 44, "symmetry": "Bu", "allowed_in": "infrared", "gruneisen_parameter": null, "slope_cm-1_per_GPa": null, "kinetic_energy_and_motion": "O 85%"}, {"frequency_cm-1": 82, "symmetry": "Bg", "allowed_in": "Raman", "gruneisen_parameter": 1.6, "slope_cm-1_per_GPa": 2.7, "kinetic_energy_and_motion": "O 59%, V 41%"}, {"frequency_cm-1": 94, "symmetry": "Au", "allowed_in": "infrared", "gruneisen_parameter": 0.1, "slope_cm-1_per_GPa": 0.2, "kinetic_energy_and_motion": "O 77%, V 19%"}, {"frequency_cm-1": 101, "symmetry": "Au", "allowed_in": "infrared", "gruneisen_parameter": -1.1, "slope_cm-1_per_GPa": -2.4, "kinetic_energy_and_motion": "O 93%"}, {"frequency_cm-1": 104, "symmetry": "Bu", "allowed_in": "infrared", "gruneisen_parameter": -0.9, "slope_cm-1_per_GPa": -1.9, "kinetic_energy_and_motion": "O 77%, V 21%"}, {"frequency_cm-1": 124, "symmetry": "Bg", "allowed_in": "Raman", "gruneisen_parameter": -1.7, "slope_cm-1_per_GPa": -4.2, "kinetic_energy_and_motion": "O 95%"}, {"frequency_cm-1": 124, "symmetry": "Au", "allowed_in": "infrared", "gruneisen_parameter": 0.7, "slope_cm-1_per_GPa": 1.8, "kinetic_energy_and_motion": "V 54%, O 43%"}, {"frequency_cm-1": 132, "symmetry": "Ag", "allowed_in": "Raman", "gruneisen_parameter": 1.2, "slope_cm-1_per_GPa": 3.2, "kinetic_energy_and_motion": "O 69%, V 31%"}, {"frequency_cm-1": 142, "symmetry": "Bu", "allowed_in": "infrared", "gruneisen_parameter": -0.5, "slope_cm-1_per_GPa": -1.4, "kinetic_energy_and_motion": "O 57%, V 41%"}, {"frequency_cm-1": 166, "symmetry": "Ag", "allowed_in": "Raman", "gruneisen_parameter": -0.5, "slope_cm-1_per_GPa": -1.6, "kinetic_energy_and_motion": "O 71%, V 29%"}, {"frequency_cm-1": 169, "symmetry": "Bg", "allowed_in": "Raman", "gruneisen_parameter": -0.4, "slope_cm-1_per_GPa": -1.3, "kinetic_energy_and_motion": "O 73%, V 27%"}, {"frequency_cm-1": 170, "symmetry": "Bu", "allowed_in": "infrared", "gruneisen_parameter": 0.75, "slope_cm-1_per_GPa": 2.6, "kinetic_energy_and_motion": "O 76%, V 16%"}, {"frequency_cm-1": 172, "symmetry": "Bg", "allowed_in": "Raman", "gruneisen_parameter": 0.5, "slope_cm-1_per_GPa": 1.8, "kinetic_energy_and_motion": "O 64%, V 36%"}, {"frequency_cm-1": 186, "symmetry": "Bu", "allowed_in": "infrared", "gruneisen_parameter": 0.07, "slope_cm-1_per_GPa": 0.3, "kinetic_energy_and_motion": "O 91%"}, {"frequency_cm-1": 190, "symmetry": "Ag", "allowed_in": "Raman", "gruneisen_parameter": 0.26, "slope_cm-1_per_GPa": 1.0, "kinetic_energy_and_motion": "O 72%, V 28%"}, {"frequency_cm-1": 198, "symmetry": "Bg", "allowed_in": "Raman", "gruneisen_parameter": -0.42, "slope_cm-1_per_GPa": -1.7, "kinetic_energy_and_motion": "O 63%, V 37%"}, {"frequency_cm-1": 211, "symmetry": "Au", "allowed_in": "infrared", "gruneisen_parameter": 0.22, "slope_cm-1_per_GPa": 0.9, "kinetic_energy_and_motion": "O 53%, V 33%"}, {"frequency_cm-1": 212, "symmetry": "Bu", "allowed_in": "infrared", "gruneisen_parameter": -0.51, "slope_cm-1_per_GPa": -2.2, "kinetic_energy_and_motion": "O 52%, V 31%, Al 17%"}, {"frequency_cm-1": 231, "symmetry": "Ag", "allowed_in": "Raman", "gruneisen_parameter": -0.57, "slope_cm-1_per_GPa": -2.7, "kinetic_energy_and_motion": "O 70%, V 30%"}, {"frequency_cm-1": 232, "symmetry": "Au", "allowed_in": "infrared", "gruneisen_parameter": 0.08, "slope_cm-1_per_GPa": 0.4, "kinetic_energy_and_motion": "O 70%, V 22%"}, {"frequency_cm-1": 251, "symmetry": "Au", "allowed_in": "infrared", "gruneisen_parameter": 0.28, "slope_cm-1_per_GPa": 1.4, "kinetic_energy_and_motion": "O 77%, Al 18%"}, {"frequency_cm-1": 263, "symmetry": "Ag", "allowed_in": "Raman", "gruneisen_parameter": 0.43, "slope_cm-1_per_GPa": 2.4, "kinetic_energy_and_motion": "O 78%, V 22%"}, {"frequency_cm-1": 264, "symmetry": "Bu", "allowed_in": "infrared", "gruneisen_parameter": 0.2, "slope_cm-1_per_GPa": 1.1, "kinetic_energy_and_motion": "O 82%, Al 15%"}, {"frequency_cm-1": 267, "symmetry": "Bg", "allowed_in": "Raman", "gruneisen_parameter": 0.27, "slope_cm-1_per_GPa": 1.5, "kinetic_energy_and_motion": "O 84%, V 16%"}, {"frequency_cm-1": 274, "symmetry": "Au", "allowed_in": "infrared", "gruneisen_parameter": -0.16, "slope_cm-1_per_GPa": -0.9, "kinetic_energy_and_motion": "O 89%"}, {"frequency_cm-1": 278, "symmetry": "Bu", "allowed_in": "infrared", "gruneisen_parameter": 0.35, "slope_cm-1_per_GPa": 2.0, "kinetic_energy_and_motion": "O 63%, V 28%"}, {"frequency_cm-1": 284, "symmetry": "Ag", "allowed_in": "Raman", "gruneisen_parameter": -0.39, "slope_cm-1_per_GPa": -2.3, "kinetic_energy_and_motion": "O 81%, V 19%"}, {"frequency_cm-1": 284, "symmetry": "Bg", "allowed_in": "Raman", "gruneisen_parameter": -0.14, "slope_cm-1_per_GPa": -0.8, "kinetic_energy_and_motion": "O 67%, V 33%"}, {"frequency_cm-1": 292, "symmetry": "Au", "allowed_in": "infrared", "gruneisen_parameter": 0.39, "slope_cm-1_per_GPa": 2.4, "kinetic_energy_and_motion": "O 68%, Al 28%"}, {"frequency_cm-1": 303, "symmetry": "Au", "allowed_in": "infrared", "gruneisen_parameter": -0.22, "slope_cm-1_per_GPa": -1.4, "kinetic_energy_and_motion": "O 71%, Al 23%"}, {"frequency_cm-1": 309, "symmetry": "Bg", "allowed_in": "Raman", "gruneisen_parameter": 0.44, "slope_cm-1_per_GPa": 2.8, "kinetic_energy_and_motion": "O 84%, V 16%"}, {"frequency_cm-1": 315, "symmetry": "Ag", "allowed_in": "Raman", "gruneisen_parameter": 1.09, "slope_cm-1_per_GPa": 7.1, "kinetic_energy_and_motion": "O 96%"}, {"frequency_cm-1": 316, "symmetry": "Bu", "allowed_in": "infrared", "gruneisen_parameter": 0.41, "slope_cm-1_per_GPa": 2.7, "kinetic_energy_and_motion": "O 70%, Al 27%"}, {"frequency_cm-1": 328, "symmetry": "Bu", "allowed_in": "infrared", "gruneisen_parameter": -0.04, "slope_cm-1_per_GPa": -0.3, "kinetic_energy_and_motion": "O 84%"}, {"frequency_cm-1": 329, "symmetry": "Au", "allowed_in": "infrared", "gruneisen_parameter": -0.35, "slope_cm-1_per_GPa": -2.4, "kinetic_energy_and_motion": "O 86%"}, {"frequency_cm-1": 334, "symmetry": "Bg", "allowed_in": "Raman", "gruneisen_parameter": 0.15, "slope_cm-1_per_GPa": 1.1, "kinetic_energy_and_motion": "O 82%, V 18%"}, {"frequency_cm-1": 345, "symmetry": "Bg", "allowed_in": "Raman", "gruneisen_parameter": 0.97, "slope_cm-1_per_GPa": 6.9, "kinetic_energy_and_motion": "O 81%, V 19%"}, {"frequency_cm-1": 346, "symmetry": "Bu", "allowed_in": "infrared", "gruneisen_parameter": 0.07, "slope_cm-1_per_GPa": 0.5, "kinetic_energy_and_motion": "O 59%, Al 27%"}, {"frequency_cm-1": 347, "symmetry": "Au", "allowed_in": "infrared", "gruneisen_parameter": 0.33, "slope_cm-1_per_GPa": 2.4, "kinetic_energy_and_motion": "O 74%, Al 15%"}, {"frequency_cm-1": 356, "symmetry": "Ag", "allowed_in": "Raman", "gruneisen_parameter": 0.52, "slope_cm-1_per_GPa": 3.9, "kinetic_energy_and_motion": "O 98%"}, {"frequency_cm-1": 360, "symmetry": "Bu", "allowed_in": "infrared", "gruneisen_parameter": -0.11, "slope_cm-1_per_GPa": -0.8, "kinetic_energy_and_motion": "O 58%, Al 21%, V 21%"}, {"frequency_cm-1": 372, "symmetry": "Au", "allowed_in": "infrared", "gruneisen_parameter": 0.19, "slope_cm-1_per_GPa": 1.5, "kinetic_energy_and_motion": "O 78%"}, {"frequency_cm-1": 378, "symmetry": "Ag", "allowed_in": "Raman", "gruneisen_parameter": 0.8, "slope_cm-1_per_GPa": 6.2, "kinetic_energy_and_motion": "O 93%"}, {"frequency_cm-1": 386, "symmetry": "Ag", "allowed_in": "Raman", "gruneisen_parameter": 0.47, "slope_cm-1_per_GPa": 3.8, "kinetic_energy_and_motion": "O 84%, V 16%"}, {"frequency_cm-1": 397, "symmetry": "Bu", "allowed_in": "infrared", "gruneisen_parameter": 1.41, "slope_cm-1_per_GPa": 11.6, "kinetic_energy_and_motion": "O 49%, Al 42%"}, {"frequency_cm-1": 398, "symmetry": "Au", "allowed_in": "infrared", "gruneisen_parameter": 1.68, "slope_cm-1_per_GPa": 13.9, "kinetic_energy_and_motion": "O 45%, Al 43%"}, {"frequency_cm-1": 425, "symmetry": "Bg", "allowed_in": "Raman", "gruneisen_parameter": 0.85, "slope_cm-1_per_GPa": 7.5, "kinetic_energy_and_motion": "O 80%, V 20%"}, {"frequency_cm-1": 441, "symmetry": "Au", "allowed_in": "infrared", "gruneisen_parameter": 1.09, "slope_cm-1_per_GPa": 10.0, "kinetic_energy_and_motion": "O 47%, Al 36%, V 17%"}, {"frequency_cm-1": 468, "symmetry": "Bu", "allowed_in": "infrared", "gruneisen_parameter": 0.85, "slope_cm-1_per_GPa": 8.2, "kinetic_energy_and_motion": "O 45%, Al 40%"}, {"frequency_cm-1": 472, "symmetry": "Bu", "allowed_in": "infrared", "gruneisen_parameter": 1.6, "slope_cm-1_per_GPa": 15.6, "kinetic_energy_and_motion": "Al 51%, O 41%"}, {"frequency_cm-1": 476, "symmetry": "Au", "allowed_in": "infrared", "gruneisen_parameter": 0.82, "slope_cm-1_per_GPa": 8.1, "kinetic_energy_and_motion": "O 47%, Al 46%"}, {"frequency_cm-1": 485, "symmetry": "Bg", "allowed_in": "Raman", "gruneisen_parameter": 0.17, "slope_cm-1_per_GPa": 1.8, "kinetic_energy_and_motion": "V 63%, O 37%"}, {"frequency_cm-1": 486, "symmetry": "Ag", "allowed_in": "Raman", "gruneisen_parameter": 0.24, "slope_cm-1_per_GPa": 2.4, "kinetic_energy_and_motion": "V 56%, O 44%"}, {"frequency_cm-1": 520, "symmetry": "Ag", "allowed_in": "Raman", "gruneisen_parameter": 0.4, "slope_cm-1_per_GPa": 4.3, "kinetic_energy_and_motion": "V 74%, O 26%"}, {"frequency_cm-1": 522, "symmetry": "Au", "allowed_in": "infrared", "gruneisen_parameter": 0.72, "slope_cm-1_per_GPa": 7.7, "kinetic_energy_and_motion": "V 39%, O 38%, Al 23%"}, {"frequency_cm-1": 553, "symmetry": "Bu", "allowed_in": "infrared", "gruneisen_parameter": 0.45, "slope_cm-1_per_GPa": 5.1, "kinetic_energy_and_motion": "V 62%, O 35%"}, {"frequency_cm-1": 570, "symmetry": "Bg", "allowed_in": "Raman", "gruneisen_parameter": 0.42, "slope_cm-1_per_GPa": 5.0, "kinetic_energy_and_motion": "V 72%, O 28%"}, {"frequency_cm-1": 680, "symmetry": "Bu", "allowed_in": "infrared", "gruneisen_parameter": 0.77, "slope_cm-1_per_GPa": 10.8, "kinetic_energy_and_motion": "O 82%, V 18%; stretches V–O"}, {"frequency_cm-1": 760, "symmetry": "Bg", "allowed_in": "Raman", "gruneisen_parameter": 0.61, "slope_cm-1_per_GPa": 9.7, "kinetic_energy_and_motion": "O 76%, V 24%; stretches V–O"}, {"frequency_cm-1": 810, "symmetry": "Au", "allowed_in": "infrared", "gruneisen_parameter": 0.38, "slope_cm-1_per_GPa": 6.3, "kinetic_energy_and_motion": "O 74%, V 23%; stretches V–O"}, {"frequency_cm-1": 817, "symmetry": "Ag", "allowed_in": "Raman", "gruneisen_parameter": 0.41, "slope_cm-1_per_GPa": 7.0, "kinetic_energy_and_motion": "O 71%, V 29%; stretches V–O"}, {"frequency_cm-1": 868, "symmetry": "Bu", "allowed_in": "infrared", "gruneisen_parameter": 0.29, "slope_cm-1_per_GPa": 5.3, "kinetic_energy_and_motion": "O 73%, V 26%; stretches V–O"}, {"frequency_cm-1": 880, "symmetry": "Bg", "allowed_in": "Raman", "gruneisen_parameter": 0.3, "slope_cm-1_per_GPa": 5.4, "kinetic_energy_and_motion": "O 67%, V 33%; stretches V–O"}, {"frequency_cm-1": 880, "symmetry": "Ag", "allowed_in": "Raman", "gruneisen_parameter": 0.3, "slope_cm-1_per_GPa": 5.5, "kinetic_energy_and_motion": "O 65%, V 35%; stretches V–O"}, {"frequency_cm-1": 881, "symmetry": "Au", "allowed_in": "infrared", "gruneisen_parameter": 0.25, "slope_cm-1_per_GPa": 4.6, "kinetic_energy_and_motion": "O 74%, V 25%; stretches V–O"}, {"frequency_cm-1": 924, "symmetry": "Bu", "allowed_in": "infrared", "gruneisen_parameter": 0.23, "slope_cm-1_per_GPa": 4.5, "kinetic_energy_and_motion": "O 69%, V 30%; stretches V–O"}, {"frequency_cm-1": 934, "symmetry": "Au", "allowed_in": "infrared", "gruneisen_parameter": 0.25, "slope_cm-1_per_GPa": 4.9, "kinetic_energy_and_motion": "O 68%, V 31%; stretches V–O"}, {"frequency_cm-1": 944, "symmetry": "Bu", "allowed_in": "infrared", "gruneisen_parameter": 0.2, "slope_cm-1_per_GPa": 3.8, "kinetic_energy_and_motion": "O 70%, V 30%; stretches V–O"}, {"frequency_cm-1": 977, "symmetry": "Bg", "allowed_in": "Raman", "gruneisen_parameter": 0.23, "slope_cm-1_per_GPa": 4.7, "kinetic_energy_and_motion": "O 86%; stretches V–O"}, {"frequency_cm-1": 985, "symmetry": "Ag", "allowed_in": "Raman", "gruneisen_parameter": 0.34, "slope_cm-1_per_GPa": 6.9, "kinetic_energy_and_motion": "O 96%; stretches V–O"}, {"frequency_cm-1": 999, "symmetry": "Au", "allowed_in": "infrared", "gruneisen_parameter": 0.28, "slope_cm-1_per_GPa": 5.8, "kinetic_energy_and_motion": "O 93%; stretches V–O"}, {"frequency_cm-1": 1005, "symmetry": "Bu", "allowed_in": "infrared", "gruneisen_parameter": 0.19, "slope_cm-1_per_GPa": 3.9, "kinetic_energy_and_motion": "O 94%; stretches V–O"}, {"frequency_cm-1": 1017, "symmetry": "Au", "allowed_in": "infrared", "gruneisen_parameter": 0.2, "slope_cm-1_per_GPa": 4.2, "kinetic_energy_and_motion": "O 91%; stretches V–O"}, {"frequency_cm-1": 1018, "symmetry": "Ag", "allowed_in": "Raman", "gruneisen_parameter": 0.15, "slope_cm-1_per_GPa": 3.3, "kinetic_energy_and_motion": "O 85%; stretches V–O"}, {"frequency_cm-1": 1053, "symmetry": "Bg", "allowed_in": "Raman", "gruneisen_parameter": 0.18, "slope_cm-1_per_GPa": 3.8, "kinetic_energy_and_motion": "O 75%, V 25%; stretches V–O"}], "bulk_modulus_GPa": 48, "percent_change_of_axes_for_1_percent_of_volume": {"a": 0.41, "b": 0.17, "c": 0.43}}, "ground_state": {"method": "r²SCAN", "program": "dft", "energy_above_hull_meV_per_atom": 7, "magnetic_order": "none"}, "notes_on_the_results": {"notes": ["A separate calculation of its harmonic spectrum, by frozen waves, found no imaginary mode at its own wavevectors."]}, "run_times": {"this_property": ["r²SCAN relaxation in a fixed cell, 7 runs (26 atoms, 108 k-points): from 17 s (2 steps) to 33 s (5 steps) on 16 vCPUs (AMD EPYC), summing to 2.8 min.", "r²SCAN DFPT Γ-point phonons with their ground state, 3 runs (26 atoms, 45 k-points): 47 to 56 s each on 16 vCPUs (AMD EPYC), summing to 2.5 min.", "Together these used 84 vCPU-minutes."]}}